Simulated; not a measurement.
{"what": "The passage of one Co atom through monolayer h-BN with a four-atom hole (one N and its three neighbours) whose 6 rim atoms each carry one H.", "series": ["Metals through monolayer h-BN with a four-atom hole (one N and its three neighbours) whose 6 rim atoms each carry one H (the metal changes)", "Co through openings in monolayer h-BN (the opening changes)"], "method": "Plane-wave PAW DFT in our DFT code, with a smooth cutoff about 510 eV, Gaussian smearing of 0.01 eV, a dipole correction and a search for lower electronic states at each minimum and top. Structures, and every value that names no other method, are from r²SCAN+rVV10 on Γ alone, at its own lattice constant. The values of HSE06+rVV10, rev-vdW-DF2, RPBE are single points at those structures, and not their own minima or saddles. HSE06's rVV10 has our DFT code's own fitted damping. RPBE has no dispersion. The periodic cell is neutral, with one guest, and the sheet free-standing, with no substrate, metal film or field. Energies are static, with no zero-point or thermal terms, and with collinear spin and no spin–orbit coupling.", "search": "The learned potential PET-MAD-S 1.6 proposed the structures: it dropped the atom on up to ten spots of each face (or of one, where they're alike) and put it at 16 random places in the sheet, all within 3.1 Å of the defect's middle, and relaxed 5 ways through, of which 1 had its minima relaxed in DFT. The minima and tops given here were then relaxed in r²SCAN+rVV10, with every atom free and the cell fixed, the tops by a climbing elastic band. The atom was also dropped into the widest channel in r²SCAN+rVV10 itself. The path is the lowest over all those hops, which may be joined through copies by symmetry. Hops that looked far lower than the highest weren't climbed. No path was tried on which the atom stays behind in place of one of the sheet's, so a lower route may exist.", "lab_check": "The barriers are unchecked, as we found no measured one for a metal's passage through a known opening. Against related measurements, mostly on supported sheets or bulk crystals, r²SCAN+rVV10 missed two of our marks. Taking a top under the free atom's energy plus 0.3 eV as passable, it gave 4 of 5 reported outcomes (3 of them inferred with DFT's help), but not the only one that was blocked, Au at bilayer silica. For K on graphene it gave a binding 46% (0.46 eV) stronger, and a height just over 7% lower, than those on graphite, against marks of 25% and 7%. It met our marks on 6 bond lengths in graphene's holes (1.2% off on average; 4 are EXAFS fits of N-doped carbon powders) and on adatoms' sites and magnetism (5 of 6 right, but not Co's site).", "known_errors": "The search can miss a lower path or minimum. A second one, with other random starts and twice the effort, moved 5 of 58 random cases' barriers by over 0.1 eV: one down by 0.4 eV (53%), and four up by 8 to 14%. Another learned potential led DFT to a barrier over 0.1 eV lower in 2 of 27 (by 4 to 5%), and to such a deeper minimum in 1 of 28 (by 7% of its binding). Cells about twice as large moved 10 barriers by 0.05 eV on average (1.5% of their mean, but 45% of the smallest), and their binding energies by up to 7%, though the cases that depend most on the k-mesh weren't among them. In 4 cases VASP, on the same structures, differed by up to 0.02 eV in the barrier (at most 8%) and up to 0.13 eV in the binding energy (29% of that one).", "definitions": "A minimum counts if the guest has pulled none of the sheet's atoms from its place and lies within 3.9 Å of the defect's axis, or else only where no other was found. A landing is the lowest such one that an atom dropped from that side relaxed into, which can lie within the sheet, or at which the proposed paths stopped at over 0.5 Å from the middle on that side, if the way from there has the same top. A barrier is the path's top over that landing, so it leaves out the energy to get away again afterwards. The binding energy is the free atom's and the empty sheet's, less that of the deepest minimum that counts, which needn't lie on the path. A height is over the sheet's middle plane, as that lies about the atom. The solid metal is hcp Co.", "empty_sheet": {"cell": "B33N35H6", "unstrained_lattice_constant_A": 2.499, "faces_are_alike": true, "widest_straight_channel_radius_to_the_nuclei_A": 1.78, "buckling_A": 1.79, "cell_moment_muB": {"r²SCAN+rVV10": 0.0, "HSE06+rVV10": 0.0, "rev-vdW-DF2": 0.0, "RPBE": 0.0}, "highest_filled_and_lowest_empty_level_from_the_upper_vacuum_eV": {"r²SCAN+rVV10": [-5.99, -0.99], "HSE06+rVV10": [-6.55, -1.15]}, "about": "This is the lowest form that was found from starts near the plain cut. One whose atoms have hopped to other sites could be lower.", "largest_move_as_the_opening_relaxed_A": 1.51}, "free_atom_moment_muB": {"r²SCAN+rVV10": 3.0, "HSE06+rVV10": 3.0, "rev-vdW-DF2": 3.0, "RPBE": 3.0}, "energies": {"barrier_from_above_eV": {"r²SCAN+rVV10": 0.74, "HSE06+rVV10": 0.74, "rev-vdW-DF2": 0.67, "RPBE": 0.72}, "binding_energy_eV": {"r²SCAN+rVV10": 0.82, "HSE06+rVV10": 0.32, "rev-vdW-DF2": 0.62, "RPBE": 0.07}, "top_over_the_free_atom_eV": {"r²SCAN+rVV10": -0.08, "HSE06+rVV10": 0.42, "rev-vdW-DF2": 0.05, "RPBE": 0.65}, "deepest_minimum_over_the_solid_metal_eV": {"r²SCAN+rVV10": 4.08}, "top_over_the_solid_metal_eV": {"r²SCAN+rVV10": 4.81}, "deepest_minimum_over_an_adatom_on_the_perfect_sheet_eV": {"r²SCAN+rVV10": -0.06, "HSE06+rVV10": -0.05, "rev-vdW-DF2": -0.07, "RPBE": -0.07}, "top_over_an_adatom_on_the_perfect_sheet_eV": {"r²SCAN+rVV10": 0.68, "HSE06+rVV10": 0.68, "rev-vdW-DF2": 0.61, "RPBE": 0.66}}, "agreement": {"barrier_from_above": "The 4 functionals span 0.07 eV (9% of r²SCAN+rVV10's value), and agree on the sign.", "binding_energy": "The 4 functionals span 0.75 eV (91% of r²SCAN+rVV10's value), and agree on the sign.", "top_over_the_free_atom": "The 4 functionals span 0.73 eV, and differ in sign."}, "rates": {"about": "log₁₀ of the passages a second of an atom at the upper landing, by Arrhenius's law with an assumed, and not calculated, attempt frequency of 10¹³ per second. It leaves out getting away on the far side, and the atom's leaving by easier ways.", "at_100_C": {"r²SCAN+rVV10": 3.0, "HSE06+rVV10": 3.0, "rev-vdW-DF2": 4.0, "RPBE": 3.3, "spread_in_decades": 0.9}, "at_400_C": {"r²SCAN+rVV10": 7.5, "HSE06+rVV10": 7.5, "rev-vdW-DF2": 8.0, "RPBE": 7.6, "spread_in_decades": 0.5}}, "landing_from_above": {"height_A": 1.76, "nearest_neighbours_A": {"B": [2.24, 2.3, 2.44], "N": [2.32, 2.34]}, "guest_hirshfeld_moment_muB": 2.75, "guest_bader_charge_e": 0.11, "largest_move_of_a_sheet_atom_A": 0.21, "cell_moment_muB": {"r²SCAN+rVV10": 3.0, "HSE06+rVV10": 3.0, "rev-vdW-DF2": 3.0, "RPBE": 3.0}, "highest_filled_and_lowest_empty_level_from_the_upper_vacuum_eV": {"r²SCAN+rVV10": [-4.06, -2.23], "HSE06+rVV10": [-4.04, -2.09]}}, "top_of_the_path": {"height_A": -0.1, "nearest_neighbours_A": {"H": [2.01], "N": [2.05, 2.21]}, "guest_hirshfeld_moment_muB": 2.46, "guest_bader_charge_e": 0.15, "largest_move_of_a_sheet_atom_A": 0.8, "cell_moment_muB": {"r²SCAN+rVV10": 3.0, "HSE06+rVV10": 3.0, "rev-vdW-DF2": 1.0, "RPBE": 3.0}, "highest_filled_and_lowest_empty_level_from_the_upper_vacuum_eV": {"r²SCAN+rVV10": [-3.44, -1.81], "HSE06+rVV10": [-3.57, -1.6]}, "energy_of_bending_the_sheet_alone_eV": 0.69}, "path": {"about": "From above to below, in r²SCAN+rVV10. Energies count from the landing from above, and the images' include the smearing's entropy.", "steps": [{"minimum_eV": 0.0, "height_A": 1.76, "nearest_neighbours_A": {"B": [2.24, 2.3, 2.44], "N": [2.32, 2.34]}}, {"hop": "climbed", "top_eV": 0.07, "images_height_A": [1.76, 1.78, 1.82, 1.86, 1.88, 1.89, 1.88, 1.83, 1.81], "images_eV": [0.0, 0.01, 0.03, 0.07, 0.07, 0.06, 0.05, 0.04, 0.03], "images_cell_moment_muB": [3.0, 3.0, 3.0, 3.0, 3.0, 3.0, 3.0, 3.0, 3.0]}, {"minimum_eV": 0.03, "height_A": 1.81, "nearest_neighbours_A": {"B": [2.12]}}, {"hop": "climbed", "top_eV": 0.74, "images_height_A": [1.81, 1.55, 1.43, 0.8, -0.1, -0.89, -1.47, -1.59, -1.81], "images_eV": [0.03, 0.12, 0.39, 0.56, 0.74, 0.55, 0.37, 0.1, 0.03], "images_cell_moment_muB": [3.0, 3.0, 3.0, 3.0, 3.0, 3.0, 3.0, 3.0, 3.0]}, {"minimum_eV": 0.03, "height_A": -1.81, "nearest_neighbours_A": {"B": [2.12]}}, {"hop": "a copy of another by symmetry", "top_eV": 0.07, "images_height_A": [-1.81, -1.83, -1.88, -1.89, -1.88, -1.86, -1.82, -1.78, -1.76], "images_eV": [0.03, 0.04, 0.05, 0.06, 0.07, 0.07, 0.03, 0.01, 0.0], "images_cell_moment_muB": [3.0, 3.0, 3.0, 3.0, 3.0, 3.0, 3.0, 3.0, 3.0]}, {"minimum_eV": 0.0, "height_A": -1.76, "nearest_neighbours_A": {"B": [2.24, 2.3, 2.44], "N": [2.32, 2.34]}}], "crosses_this_far_from_the_axis_A": 0.9}, "structures": {"about": "Cartesian positions in Å, from r²SCAN+rVV10, of the guest and of 24 of the sheet's atoms about its way.", "cell": [[14.996, 0.0, 0.0], [-7.498, 12.987, 0.0], [0.0, 0.0, 14.0]], "empty": ["B -2.49 2.89 -0.25", "N -1.26 2.27 -0.64", "B 1.25 -3.62 0.19", "N 1.32 -2.20 0.01", "N 2.57 -0.04 -0.01", "B 0.00 2.96 -0.64", "N 1.26 2.33 -0.90", "N 0.00 4.36 -0.31", "B 2.54 -1.47 0.00", "B 3.76 0.72 -0.18", "B 2.51 2.92 -0.52", "N -3.78 -2.18 0.30", "B -3.75 0.71 0.24", "N -2.59 -0.04 0.63", "N -3.72 2.15 -0.01", "B -1.27 -3.64 0.52", "B -2.57 -1.48 0.64", "N -1.39 -2.25 0.89", "H -0.58 -1.79 1.28", "H -1.76 0.47 0.88", "H -1.28 1.29 -0.89", "H 1.27 1.40 -1.28", "H 1.71 0.46 0.17", "H 0.46 -1.71 -0.17"], "landing_from_above": ["Co 1.15 3.19 1.27", "B -2.51 2.89 -0.30", "N -1.29 2.27 -0.74", "B 1.26 -3.62 0.23", "N 1.32 -2.19 0.09", "N 2.57 -0.04 0.06", "B -0.03 2.94 -0.69", "N 1.25 2.31 -0.90", "N 0.00 4.36 -0.37", "B 2.54 -1.46 0.05", "B 3.77 0.72 -0.15", "B 2.52 2.90 -0.47", "N -3.77 -2.18 0.29", "B -3.75 0.72 0.22", "N -2.59 -0.04 0.62", "N -3.72 2.15 -0.03", "B -1.28 -3.64 0.54", "B -2.57 -1.47 0.64", "N -1.40 -2.25 0.92", "H -0.60 -1.80 1.34", "H -1.76 0.47 0.89", "H -1.31 1.29 -0.96", "H 1.27 1.34 -1.16", "H 1.75 0.46 0.37", "H 0.47 -1.69 -0.07"], "top_of_the_path": ["Co -0.75 0.46 -0.11", "B -2.50 2.90 -0.28", "N -1.28 2.30 -0.85", "B 1.26 -3.61 0.30", "N 1.34 -2.20 0.13", "N 2.58 -0.05 -0.09", "B 0.02 3.00 -0.81", "N 1.27 2.38 -1.12", "N 0.01 4.36 -0.36", "B 2.55 -1.47 0.02", "B 3.76 0.72 -0.28", "B 2.53 2.93 -0.66", "N -3.77 -2.19 0.36", "B -3.76 0.71 0.31", "N -2.65 -0.05 0.87", "N -3.70 2.13 0.01", "B -1.28 -3.65 0.65", "B -2.60 -1.51 0.81", "N -1.43 -2.29 1.11", "H -0.61 -1.80 1.43", "H -2.02 0.44 1.51", "H -1.43 1.61 -1.61", "H 1.26 1.43 -1.45", "H 1.68 0.40 0.05", "H 0.50 -1.64 -0.01"]}, "run_times": ["relaxation with r²SCAN+rVV10 in our DFT code (2 atoms): 4 s on 8 vCPUs (AMD EPYC).", "starting structures, relaxed by the learned potential PET-MAD-S 1.6 (74 atoms): 88 s on 4 vCPUs (AMD EPYC).", "r²SCAN+rVV10 relaxations in our DFT code, with searches for lower electronic states, 19 runs (74 to 75 atoms): 35 to 802 s each on 16 vCPUs (AMD EPYC).", "a search for resting places and paths, by the learned potential PET-MAD-S 1.6 (75 atoms): 1,453 s on 8 vCPUs (AMD EPYC).", "r²SCAN+rVV10 climbing elastic band in our DFT code, with a search for lower electronic states at its top, 2 runs (75 atoms): 1,391 to 1,499 s each on 16 vCPUs (AMD EPYC).", "single points in our DFT code, with searches for lower electronic states, by r²SCAN+rVV10, rev-vdW-DF2, RPBE, 4 runs (1 to 75 atoms): 43 to 436 s each on 16 vCPUs (AMD EPYC).", "HSE06+rVV10 single point in our DFT code, started from r²SCAN+rVV10's, with searches for lower electronic states, 4 runs (1 to 75 atoms): 24 to 36 s each on one H200.", "single points in our DFT code, with searches for lower electronic states, by r²SCAN+rVV10 (74 atoms): 28 s on 16 vCPUs (AMD EPYC).", "r²SCAN+rVV10 relaxation of the solid metal in our DFT code (2 atoms): 12 s on 8 vCPUs (AMD EPYC)."]}